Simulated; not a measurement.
{"formula": "YbNbF7", "space_group": "P2_1/m", "property": "Bader charges", "method": {"name": "r²SCAN, with Bader's analysis of the density", "program": "our DFT code", "known_error": "In our tests on over 100 crystals, our DFT code's and VASP's mean charges of an element differed by 0.01 e in the median, and by about 0.3 e at most, in perchlorates, where our DFT code's match a calculation with all the electrons."}, "notes": ["Sites are numbered by element in the order of the structure's list, and are given only where an element's atoms differ by 0.05 e or more.", "A Bader charge is not an oxidation state: in a salt it's usually smaller, and in an alloy it also counts how the atoms share the space.", "Our own script averages the atoms' charges, and gives any maximum of the density on a bond between two like atoms of a non-metal or metalloid to those atoms.", "Electrons between the atoms, as in an electride, count as an atom's unless the density has a maximum there.", "The values leave out spin–orbit coupling.", "The remaining notes are on the crystal's structure and ground state.", "r²SCAN binds trivalent Yb too weakly, by about 0.6 eV for each Yb atom beyond its usual error, and divalent YbCl₂ by 0.4, in our tests against measurement. It also puts Yb's filled 4f levels too high, which narrows the gap of a compound of divalent Yb or closes it.", "r²SCAN can give a metal moments that are too large, or that the real one lacks, and can choose the wrong order."], "caution": "The crystal's structure or ground state is in some doubt; see the notes after the results.", "values": {"mean_charges_e": {"Yb": 2.13, "Nb": 2.94, "F": -0.73}, "charges_of_unlike_sites_e": {"F1": -0.79, "F2": -0.7, "F3": -0.68, "F4": -0.72, "F5": -0.73}, "mean_basin_volumes_Å3": {"Yb": 12.8, "Nb": 9.5, "F": 15.4}}, "structure": {"cell": {"a": 5.98, "b": 5.745, "c": 8.288, "beta": 104.25}, "sites": [["Yb", "2e", 0.1451, 0.25, 0.1898], ["Nb", "2e", 0.3205, 0.25, 0.7251], ["F", "2a", 0, 0, 0], ["F", "2e", 0.2769, 0.25, 0.4871], ["F", "2e", 0.3739, 0.25, 0.9611], ["F", "4f", 0.0865, 0.4959, 0.7011], ["F", "4f", 0.4413, 0.5091, 0.2588]], "relaxed_in": "r²SCAN", "starting_structure": "a guess, made by putting other elements into another crystal's structure, and relaxing or resizing it with learned potentials"}, "ground_state": {"method": "r²SCAN", "program": "our DFT code", "energy_above_hull_meV_per_atom": 0, "magnetic_order": "antiferromagnetic"}, "notes_on_the_results": {"notes": ["The basins leave out 6% of the cell, where the density is under 0.001 electrons per bohr³.", "The remaining notes are on the crystal's structure and ground state.", "Learned potentials relaxed some other structures of this formula and put them higher, and DFT didn't calculate them, so one may still be lower.", "With an open 4f shell on Yb, the crystal may really have a gap: in our tests r²SCAN left none in NaYbS₂, to which HSE06 gave 2.2 eV.", "Spin–orbit coupling takes the ground state's density of states at the Fermi level from 0.81 to 1.00 per eV per atom. So large a change may come from a sharp peak, and is then unreliable."]}, "run_times": {"this_property": ["Our DFT code, r²SCAN single point with Bader charges, with its SCF unconverged (36 atoms, 180 k-points, spin-polarised): 28 min on 16 vCPUs (Intel Xeon).", "Our DFT code, r²SCAN single point with Bader charges (36 atoms, 180 k-points, spin-polarised): 64 min on 32 vCPUs (Intel Xeon).", "Together these used 41 vCPU-hours."]}}